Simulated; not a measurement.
{"material": "amorphous SiO₂/largely crystalline HfO₂ with an oxide layer of 50% Nb and 50% Tl", "family": "dipole layers between amorphous silica and largely crystalline hafnia", "design": {"dopant": "Nb", "codopant": "Tl", "share": 50}, "added_cations_1e14_per_cm2": {"Nb": 3.63, "Tl": 3.63}, "method": "Learned potentials made this structure. NEP89 quenched the two films, and PET-MAD relaxed them, and then, with every mass set to 25 u, melted the middle of the stack at 5000 K, held it at 3200 K for 4.5 ps, cooled it to 1400 K in 9 ps and then to 100 K, and relaxed it. r²SCAN at 500 eV (PAW, Γ point, dipole correction) then relaxed it for up to 12 steps, towards 0.12 eV/Å. Atoms tagged 0 stayed where the potentials put them, and those tagged 2 moved as one body. The undoped stacks' and crystalline oxides' values were calculated beforehand in the DFT code, with the same PAW files. A threshold shift is the vacuum step of a blank, which is the same stack with a layer of HfO₂, less this stack's.", "check_against_measurements": "This method missed its check: for six elements, differences between mean shifts were 0.32 V off, where 0.25 was allowed and predicting no change gives 0.44. That supports a large change's direction, and not its size. The other quantities are unchecked. No measured shift was compared for Nb. No measured shift was compared for Tl.", "limits": "There is no silicon channel, gate metal or fixed charge, and the layer was put at the interface by hand. The potentials have no explicit long-range electrostatics. PET-MAD's energies favour large dipoles more than r²SCAN's do, so it probably exaggerates differences between layers. The slab's free faces can set its gap. The melt's height is fixed by an assumed volume for each oxide, which the added thickness mostly repeats.", "note": "This is one small glass. Its step scatters from glass to glass by 0.6 to 1.2 V, depending on the layer, so only the mean of many is a prediction. A state's shares are as the DFT code divides it among the atoms, and another division would give other shares.", "zero_of_the_shifts": "The blank only adds HfO₂ to HfO₂, which should shift nothing, yet its vacuum step lies 0.26 ± 0.05 V from that of the stack with no layer, for an unknown cause. So the zero of these shifts is unsure by about that much, and those from the blank were mostly more negative than the measured ones.", "threshold_shift_of_all_cells_V": {"mean": -0.577, "standard_error": 0.077, "cells": 125, "mean_from_the_stack_with_no_layer": -0.313}, "r2SCAN": {"vacuum_step_hafnia_less_silica_eV": -1.137, "slab_gap_eV": 3.316, "highest_filled_state_shares": {"O": 0.66, "Si": 0.01, "Hf": 0.04, "Tl": 0.29, "Nb": 0.01}, "lowest_empty_state_shares": {"O": 0.32, "Si": 0.02, "Hf": 0.01, "Tl": 0.03, "Nb": 0.61}, "threshold_shift_V": 0.111, "largest_force_left_eV_per_angstrom": 0.1, "dopants": {"Nb": {"effective_coordination_number": 4.69, "oxygen_bond_angstrom": 1.922, "share_of_its_oxygens_on_Si": 0.32, "share_of_its_oxygens_on_Hf": 0.63}, "Tl": {"effective_coordination_number": 4.91, "oxygen_bond_angstrom": 2.788, "share_of_its_oxygens_on_Si": 0.53, "share_of_its_oxygens_on_Hf": 0.42}}, "Si_O_Si_bridges": 44, "oxygens_on_one_Si": 8, "O_O_bonds": 0}, "structure_from_the_learned_potentials": {"cell_angstrom": [10.5, 10.5, 29.0], "elements": "O Si O Si O O O O O O Si O Si O O O O Si O Si O O O Si O O Si O O O O Si Si Si O O Si O Si O O O O O O O Si Si Si O Si O Si Si O Si O O O O Si O Si Si O O O O O O Si O O Hf O O O O O O O Hf O O Hf O O Hf Hf Hf Hf O O O O O Hf O O O O O Hf O Hf Hf Hf O Hf O Hf Hf O O O Hf O Hf Hf O O O O Hf O O O O O O Hf O O Hf O O Hf O O Hf Hf O O O Tl O O O Tl Nb O Tl O Nb Nb Nb O O O O O Tl O O", "tags": "10001100010110110101101110011001111100011100111000100111100001000000010011211212221112221112221121211221212112211211211221221222211222112112221111111111111111111111", "positions_angstrom": [[1.503, 3.796, 9.367], [8.499, 0.38, 6.28], [6.005, 5.307, 7.873], [9.253, 5.872, 6.815], [6.979, 3.108, 14.242], [6.968, 3.76, 9.777], [2.183, 1.842, 8.061], [8.112, 10.235, 7.724], [0.698, 2.908, 6.141], [6.131, 8.968, 9.08], [9.8, 2.844, 6.988], [9.103, 5.301, 10.167], [1.001, 2.255, 9.097], [5.594, 0.103, 7.254], [2.589, 3.58, 11.582], [9.181, 3.059, 11.175], [1.512, 9.627, 7.73], [6.367, 8.292, 10.523], [10.091, 1.973, 8.324], [9.09, 6.846, 9.734], [4.319, 3.828, 9.55], [7.318, 10.379, 5.268], [6.826, 0.827, 9.785], [2.872, 4.251, 10.144], [6.735, 9.442, 11.618], [7.854, 5.862, 5.983], [1.434, 7.113, 5.966], [0.604, 9.57, 12.16], [2.905, 8.434, 9.658], [1.994, 0.681, 5.701], [9.397, 4.352, 7.354], [0.693, 8.039, 11.811], [10.008, 1.732, 11.574], [1.934, 3.007, 12.945], [0.141, 7.13, 13.077], [7.684, 7.378, 10.36], [5.011, 2.874, 6.066], [5.503, 6.865, 5.765], [4.252, 7.87, 5.773], [8.74, 0.69, 11.767], [2.324, 7.552, 11.929], [0.685, 1.413, 10.446], [9.069, 6.907, 8.079], [4.816, 9.271, 5.057], [10.388, 7.568, 10.441], [4.984, 7.508, 10.99], [6.539, 4.531, 13.545], [2.5, 8.381, 8.121], [2.096, 2.129, 6.457], [8.59, 2.023, 6.258], [3.388, 7.297, 10.72], [5.71, 4.23, 5.484], [5.738, 3.947, 8.749], [8.118, 4.221, 10.84], [7.394, 4.779, 12.173], [7.106, 0.53, 11.399], [2.998, 5.853, 10.155], [1.685, 7.072, 7.586], [0.053, 6.23, 5.848], [9.991, 10.393, 5.974], [1.025, 9.971, 6.2], [4.993, 4.019, 13.228], [6.66, 10.376, 8.436], [6.28, 5.552, 6.272], [3.852, 8.416, 7.24], [5.303, 1.534, 5.184], [3.381, 3.003, 6.031], [5.571, 2.79, 7.61], [1.128, 8.597, 5.371], [0.547, 2.096, 12.809], [5.718, 0.02, 5.631], [2.946, 6.941, 5.28], [3.086, 0.584, 17.325], [6.44, 6.264, 19.384], [6.488, 9.174, 22.123], [5.94, 1.099, 19.414], [4.059, 6.481, 19.382], [6.486, 3.927, 22.124], [4.686, 8.084, 15.841], [8.239, 3.601, 23.935], [8.238, 8.852, 23.936], [4.736, 5.042, 22.418], [4.585, 0.146, 14.422], [6.128, 1.358, 12.393], [9.883, 4.338, 19.606], [9.987, 9.175, 22.12], [1.245, 1.159, 23.883], [8.237, 10.29, 22.41], [3.072, 4.543, 19.529], [1.389, 9.82, 17.606], [9.401, 6.55, 17.301], [9.99, 1.201, 21.928], [4.739, 1.159, 23.882], [2.985, 3.928, 22.125], [3.43, 2.816, 18.738], [10.363, 5.94, 15.604], [4.739, 10.289, 22.41], [8.501, 10.194, 20.102], [1.236, 3.599, 23.943], [5.511, 10.318, 17.264], [6.232, 3.29, 18.218], [6.488, 6.451, 21.933], [2.987, 7.705, 23.514], [9.778, 6.39, 19.28], [2.987, 2.452, 23.51], [4.847, 1.804, 17.8], [9.988, 2.455, 23.511], [5.074, 4.521, 20.322], [9.854, 8.241, 20.007], [1.233, 8.852, 23.937], [1.237, 5.04, 22.417], [3.47, 6.718, 17.178], [4.731, 9.358, 20.313], [2.99, 1.205, 21.922], [7.899, 4.857, 20.277], [3.114, 8.039, 20.207], [4.733, 3.599, 23.938], [6.634, 2.917, 20.084], [6.42, 6.894, 16.181], [9.991, 3.924, 22.124], [8.23, 1.162, 23.88], [0.871, 10.288, 20.069], [1.244, 6.412, 23.886], [1.236, 10.291, 22.409], [7.635, 7.853, 19.896], [2.992, 6.455, 21.93], [2.986, 9.18, 22.128], [9.987, 6.451, 21.933], [8.239, 6.411, 23.888], [0.599, 2.62, 19.526], [6.392, 9.525, 19.213], [6.486, 1.202, 21.924], [4.739, 8.849, 23.936], [6.488, 7.703, 23.515], [1.273, 4.908, 20.368], [9.784, 4.442, 17.672], [9.988, 7.707, 23.512], [10.35, 8.441, 17.976], [5.889, 7.883, 18.155], [6.486, 2.454, 23.508], [8.239, 5.041, 22.415], [4.738, 6.408, 23.892], [7.508, 5.89, 17.706], [5.024, 2.29, 15.807], [8.127, 2.754, 16.536], [1.23, 7.854, 20.511], [6.641, 5.812, 14.503], [8.245, 7.746, 16.106], [1.391, 3.046, 16.76], [4.039, 9.868, 15.974], [2.308, 5.259, 17.82], [2.851, 0.0, 11.905], [5.038, 5.637, 16.984], [1.111, 6.065, 14.342], [5.151, 2.197, 13.961], [10.05, 1.116, 19.581], [3.125, 2.193, 13.654], [8.586, 2.491, 19.781], [2.544, 6.598, 15.296], [10.343, 0.702, 17.772], [1.438, 4.306, 13.792], [9.31, 9.458, 14.37], [2.794, 8.456, 18.242], [2.099, 9.39, 15.805]]}, "structure_after_r2SCAN": {"cell_angstrom": [10.5, 10.5, 29.0], "elements": "O Si O Si O O O O O O Si O Si O O O O Si O Si O O O Si O O Si O O O O Si Si Si O O Si O Si O O O O O O O Si Si Si O Si O Si Si O Si O O O O Si O Si Si O O O O O O Si O O Hf O O O O O O O Hf O O Hf O O Hf Hf Hf Hf O O O O O Hf O O O O O Hf O Hf Hf Hf O Hf O Hf Hf O O O Hf O Hf Hf O O O O Hf O O O O O O Hf O O Hf O O Hf O O Hf Hf O O O Tl O O O Tl Nb O Tl O Nb Nb Nb O O O O O Tl O O", "tags": "10001100010110110101101110011001111100011100111000100111100001000000010011211212221112221112221121211221212112211211211221221222211222112112221111111111111111111111", "positions_angstrom": [[1.487, 3.807, 9.341], [8.499, 0.38, 6.28], [6.005, 5.307, 7.873], [9.253, 5.872, 6.815], [6.962, 3.098, 14.205], [6.998, 3.738, 9.726], [2.183, 1.842, 8.061], [8.112, 10.235, 7.724], [0.698, 2.908, 6.141], [6.137, 8.961, 9.069], [9.8, 2.844, 6.988], [9.136, 5.291, 10.151], [1.001, 2.255, 9.092], [5.594, 0.103, 7.254], [2.631, 3.404, 11.499], [9.225, 3.006, 11.088], [1.512, 9.627, 7.73], [6.365, 8.276, 10.511], [10.091, 1.973, 8.324], [9.091, 6.838, 9.731], [4.321, 3.853, 9.528], [7.318, 10.379, 5.268], [6.836, 0.826, 9.767], [2.866, 4.215, 10.132], [6.738, 9.431, 11.592], [7.854, 5.862, 5.983], [1.434, 7.113, 5.966], [0.629, 9.61, 12.107], [2.893, 8.386, 9.66], [1.994, 0.681, 5.701], [9.397, 4.352, 7.354], [0.675, 8.069, 11.789], [10.033, 1.681, 11.538], [1.949, 2.951, 12.895], [0.096, 7.179, 13.043], [7.672, 7.345, 10.348], [5.011, 2.874, 6.066], [5.503, 6.865, 5.765], [4.252, 7.87, 5.773], [8.754, 0.657, 11.741], [2.308, 7.552, 11.951], [0.715, 1.375, 10.417], [9.069, 6.907, 8.079], [4.816, 9.271, 5.057], [10.379, 7.593, 10.416], [4.979, 7.493, 10.977], [6.546, 4.504, 13.468], [2.5, 8.381, 8.121], [2.096, 2.129, 6.457], [8.59, 2.023, 6.258], [3.376, 7.274, 10.745], [5.71, 4.23, 5.484], [5.738, 3.947, 8.749], [8.161, 4.176, 10.783], [7.43, 4.702, 12.112], [7.125, 0.512, 11.372], [2.962, 5.816, 10.243], [1.685, 7.072, 7.586], [0.053, 6.23, 5.848], [9.991, 10.393, 5.974], [1.025, 9.971, 6.2], [5.0, 4.011, 13.157], [6.66, 10.376, 8.436], [6.28, 5.552, 6.272], [3.852, 8.416, 7.24], [5.303, 1.534, 5.184], [3.381, 3.003, 6.031], [5.571, 2.79, 7.61], [1.128, 8.597, 5.371], [0.55, 2.056, 12.787], [5.718, 0.02, 5.631], [2.946, 6.941, 5.28], [3.215, 0.484, 17.265], [6.564, 6.188, 19.237], [6.639, 9.11, 21.961], [6.09, 1.016, 19.295], [4.176, 6.415, 19.206], [6.636, 3.863, 21.962], [4.796, 8.061, 15.697], [8.389, 3.537, 23.773], [8.389, 8.788, 23.774], [4.887, 4.977, 22.256], [4.679, 0.106, 14.261], [6.158, 1.376, 12.327], [10.018, 4.266, 19.441], [10.138, 9.111, 21.958], [1.395, 1.094, 23.721], [8.387, 10.226, 22.248], [3.212, 4.49, 19.38], [1.52, 9.762, 17.465], [9.507, 6.504, 17.173], [10.141, 1.136, 21.766], [4.889, 1.094, 23.72], [3.135, 3.864, 21.963], [3.552, 2.746, 18.644], [10.503, 5.915, 15.495], [4.889, 10.224, 22.248], [8.658, 10.113, 19.95], [1.386, 3.534, 23.781], [5.649, 10.256, 17.121], [6.355, 3.208, 18.092], [6.638, 6.387, 21.771], [3.137, 7.64, 23.352], [9.909, 6.305, 19.141], [3.137, 2.388, 23.348], [4.958, 1.722, 17.724], [10.138, 2.39, 23.349], [5.224, 4.485, 20.168], [9.997, 8.145, 19.873], [1.383, 8.788, 23.775], [1.388, 4.975, 22.255], [3.576, 6.652, 17.008], [4.878, 9.273, 20.156], [3.14, 1.141, 21.76], [8.035, 4.777, 20.116], [3.256, 7.974, 20.047], [4.884, 3.535, 23.776], [6.793, 2.847, 19.948], [6.532, 6.876, 16.058], [10.141, 3.86, 21.962], [8.381, 1.098, 23.718], [1.046, 10.255, 19.908], [1.394, 6.347, 23.724], [1.387, 10.227, 22.247], [7.766, 7.779, 19.721], [3.142, 6.39, 21.768], [3.136, 9.115, 21.966], [10.137, 6.386, 21.771], [8.39, 6.346, 23.726], [0.73, 2.556, 19.31], [6.536, 9.45, 19.05], [6.636, 1.137, 21.762], [4.889, 8.784, 23.774], [6.639, 7.638, 23.353], [1.41, 4.833, 20.206], [9.878, 4.376, 17.512], [10.138, 7.643, 23.35], [10.486, 8.357, 17.845], [5.989, 7.812, 18.014], [6.636, 2.389, 23.346], [8.39, 4.976, 22.253], [4.888, 6.344, 23.73], [7.612, 5.83, 17.552], [5.028, 2.209, 15.736], [8.246, 2.705, 16.423], [1.371, 7.816, 20.385], [6.704, 5.819, 14.361], [8.36, 7.725, 15.999], [1.537, 3.016, 16.594], [4.162, 9.838, 15.836], [2.435, 5.174, 17.66], [2.938, -0.017, 11.858], [5.142, 5.59, 16.789], [1.199, 6.083, 14.195], [5.164, 2.178, 13.899], [10.194, 1.042, 19.418], [3.123, 2.158, 13.654], [8.731, 2.411, 19.633], [2.646, 6.599, 15.125], [10.446, 0.603, 17.607], [1.477, 4.323, 13.623], [9.517, 9.508, 14.381], [2.889, 8.366, 18.093], [2.216, 9.376, 15.649]]}, "run_times": ["melt and quench of 2 cells with the learned potential PET-MAD, 64 runs (164 atoms): 2,164 to 11,485 s each on 4 vCPUs (AMD EPYC, Intel Xeon).", "r²SCAN relaxation, 126 runs (164 atoms): 118 to 1,470 s each on 16 vCPUs (AMD EPYC, Intel Xeon).", "HSE06 single point, 4 runs (164 atoms): 446 to 1,003 s each on 16 vCPUs (AMD EPYC, Intel Xeon)."]}